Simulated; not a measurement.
{"what": "The passage of one Ti atom through monolayer 1H-WSe₂ with no defect.", "series": ["Metals through monolayer 1H-WSe₂ with no defect (the metal changes)", "Ti through monolayer 1H-WSe₂ with no defect, under biaxial tension (the strain changes)", "Ti through openings in monolayer 1H-WSe₂ (the opening changes)", "Ti through sheets with no defect (the sheet changes)"], "method": "Plane-wave PAW DFT in our DFT code, with a smooth cutoff about 450 eV, Gaussian smearing of 0.01 eV, a dipole correction and a search for lower electronic states at each minimum and top. Structures, and every value that names no other method, are from r²SCAN+rVV10 on Γ alone, at its own lattice constant. The values of HSE06+rVV10, rev-vdW-DF2, RPBE are single points at those structures, and not their own minima or saddles. HSE06's rVV10 has our DFT code's own fitted damping. RPBE has no dispersion. Each value under energies includes the change that r²SCAN+rVV10 gave on a Γ-centred 3×3 k-mesh. The periodic cell is neutral, with one guest, and the sheet free-standing, with no substrate, metal film or field. Energies are static, with no zero-point or thermal terms, and with collinear spin and no spin–orbit coupling.", "search": "The learned potential PET-MAD-S 1.6 proposed the structures: it dropped the atom on up to ten spots of each face (or of one, where they're alike) and put it at 16 random places in the sheet, all within 2.5 Å of the cell's middle, and relaxed 6 ways through, of which 2 had their minima relaxed in DFT. The minima and tops given here were then relaxed in r²SCAN+rVV10, with every atom free and the cell fixed, the tops by a climbing elastic band. The atom was also dropped on any of the usual sites that those lacked in r²SCAN+rVV10 itself. The path is the lowest over all those hops, which may be joined through copies by symmetry. Hops that looked far lower than the highest weren't climbed. No search was made for a path on which one of the sheet's atoms goes on in the guest's place, so a lower route may exist. The landings and the path were chosen on the coarser k-mesh. In choosing the deepest minimum, one more within 0.15 eV of the lowest was also compared on the finer one.", "lab_check": "The barriers are unchecked, as we found no measured one for a metal's passage through a known opening. Against related measurements, mostly on supported sheets or bulk crystals, r²SCAN+rVV10 missed two of our marks. Taking a top under the free atom's energy plus 0.3 eV as passable, it gave 4 of 5 reported outcomes (3 of them inferred with DFT's help), but not the only one that was blocked, Au at bilayer silica. For K on graphene it gave a binding 46% (0.46 eV) stronger, and a height just over 7% lower, than those on graphite, against marks of 25% and 7%. It met our marks on 6 bond lengths in graphene's holes (1.2% off on average; 4 are EXAFS fits of N-doped carbon powders) and on adatoms' sites and magnetism (5 of 6 right, but not Co's site).", "known_errors": "The search can miss a lower path or minimum. A second one, with other random starts and twice the effort, moved 5 of 58 random cases' barriers by over 0.1 eV: one down by 0.4 eV (53%), and four up by 8 to 14%. Another learned potential led DFT to a barrier over 0.1 eV lower in 2 of 27 (by 4 to 5%), and to such a deeper minimum in 1 of 28 (by 7% of its binding). Cells about twice as large moved 10 barriers by 0.05 eV on average (1.5% of their mean, but 45% of the smallest), and their binding energies by up to 7%, though the cases that depend most on the k-mesh weren't among them. In 4 cases VASP, on the same structures, differed by up to 0.02 eV in the barrier (at most 8%) and up to 0.13 eV in the binding energy (29% of that one).", "definitions": "A minimum counts if the guest has pulled none of the sheet's atoms from its place, or else only where no other was found. A landing is the lowest such one that an atom dropped from that side relaxed into, which can lie within the sheet, or at which the proposed paths stopped at over 2.2 Å from the middle on that side, if the way from there has the same top. A barrier is the path's top over that landing, so it leaves out the energy to get away again afterwards. The binding energy is the free atom's and the empty sheet's, less that of the deepest minimum that counts, which needn't lie on the path. A height is over the sheet's middle plane, as that lies about the atom. The solid metal is hcp Ti.", "empty_sheet": {"cell": "W27Se54", "unstrained_lattice_constant_A": 3.299, "faces_are_alike": true, "widest_straight_channel_radius_to_the_nuclei_A": 1.9, "cell_moment_muB": {"r²SCAN+rVV10": 0.0, "HSE06+rVV10": 0.0, "rev-vdW-DF2": 0.0, "RPBE": 0.0}, "highest_filled_and_lowest_empty_level_from_the_upper_vacuum_eV": {"r²SCAN+rVV10": [-5.34, -3.64], "HSE06+rVV10": [-5.56, -3.5]}}, "free_atom_moment_muB": {"r²SCAN+rVV10": 4.0, "HSE06+rVV10": 2.0, "rev-vdW-DF2": 3.47, "RPBE": 3.67}, "outcome": "A trap lies on the path, out of which the atom has to climb about 1.9 eV in r²SCAN+rVV10, more than the barrier from above. The highest hop stays outside the sheet, on one face, so the crossing itself is easier than the barrier. In r²SCAN+rVV10 the cell's moment is 4 μB at the upper landing and 2 at the top, so the barrier assumes that the spin changes freely on the way. In its deepest minimum the guest has taken the site of one W, which it has pushed 1.8 Å away. That minimum still counts, as that atom keeps at least half of its bonds.", "energies": {"barrier_from_above_eV": {"r²SCAN+rVV10": 0.75, "HSE06+rVV10": 0.86, "rev-vdW-DF2": 0.41, "RPBE": 0.43}, "binding_energy_eV": {"r²SCAN+rVV10": 1.74, "HSE06+rVV10": 1.72, "rev-vdW-DF2": 2.08, "RPBE": 1.11}, "top_over_the_free_atom_eV": {"r²SCAN+rVV10": -0.8, "HSE06+rVV10": -0.5, "rev-vdW-DF2": -1.34, "RPBE": -0.75}, "top_over_the_deepest_minimum_eV": {"r²SCAN+rVV10": 0.94, "HSE06+rVV10": 1.23, "rev-vdW-DF2": 0.73, "RPBE": 0.36}, "deepest_minimum_over_the_solid_metal_eV": {"r²SCAN+rVV10": 3.13}, "top_over_the_solid_metal_eV": {"r²SCAN+rVV10": 4.08}}, "agreement": {"barrier_from_above": "The 4 functionals span 0.45 eV (60% of r²SCAN+rVV10's value), and agree on the sign.", "binding_energy": "The 4 functionals span 0.97 eV (56% of r²SCAN+rVV10's value), and agree on the sign.", "top_over_the_free_atom": "The 4 functionals span 0.84 eV (105% of r²SCAN+rVV10's value), and agree on the sign."}, "landing_from_above": {"height_A": 3.3, "nearest_neighbours_A": {"Se": [2.54, 2.58, 2.58], "W": [3.29]}, "guest_hirshfeld_moment_muB": 2.6, "guest_bader_charge_e": 0.81, "largest_move_of_a_sheet_atom_A": 0.14, "cell_moment_muB": {"r²SCAN+rVV10": 4.0, "HSE06+rVV10": 4.0, "rev-vdW-DF2": 4.0, "RPBE": 4.0}, "highest_filled_and_lowest_empty_level_from_the_upper_vacuum_eV": {"r²SCAN+rVV10": [-3.82, -3.5], "HSE06+rVV10": [-3.85, -3.33]}}, "deepest_minimum": {"height_A": -0.0, "nearest_neighbours_A": {"Se": [2.39, 2.39, 2.86, 2.86, 2.86, 2.86], "W": [2.4, 2.9, 2.9, 3.4, 3.4]}, "guest_hirshfeld_moment_muB": 0.0, "guest_bader_charge_e": 1.39, "sheet_bonds_opened": ["Se–W from 2.53 to 4.36 Å", "Se–W from 2.53 to 4.36 Å"], "sheet_bonds_made": ["Se–W from 4.16 to 2.58 Å", "Se–W from 4.16 to 2.58 Å"], "largest_move_of_a_sheet_atom_A": 1.79, "cell_moment_muB": {"r²SCAN+rVV10": 0.0, "HSE06+rVV10": 0.0, "rev-vdW-DF2": 0.0, "RPBE": 0.0}, "highest_filled_and_lowest_empty_level_from_the_upper_vacuum_eV": {"r²SCAN+rVV10": [-5.04, -3.89], "HSE06+rVV10": [-5.41, -3.77]}}, "top_of_the_path": {"height_A": 2.36, "nearest_neighbours_A": {"Se": [2.26, 2.49, 2.49], "W": [2.62]}, "guest_hirshfeld_moment_muB": 1.17, "guest_bader_charge_e": 1.27, "sheet_bonds_opened": ["Se–W from 2.53 to 4.05 Å"], "largest_move_of_a_sheet_atom_A": 1.39, "cell_moment_muB": {"r²SCAN+rVV10": 2.0, "HSE06+rVV10": 2.0, "rev-vdW-DF2": 2.0, "RPBE": 2.0}, "highest_filled_and_lowest_empty_level_from_the_upper_vacuum_eV": {"r²SCAN+rVV10": [-4.17, -3.64], "HSE06+rVV10": [-4.33, -3.43]}, "energy_of_bending_the_sheet_alone_eV": 4.36}, "lower_minimum_with_an_atom_of_the_sheet_out_of_its_place": {"under_the_deepest_that_counts_eV": 0.9, "height_A": 2.1, "from_the_axis_A": 2.45, "nearest_neighbours_A": {"Se": [2.24, 2.6, 2.6], "W": [2.7, 2.7, 3.31]}, "sheet_bonds_opened": ["Se–W from 2.53 to 4.45 Å", "Se–W from 2.53 to 3.95 Å", "Se–W from 2.53 to 4.45 Å"]}, "path": {"about": "From above to below, in r²SCAN+rVV10, without the finer mesh. Energies count from the landing from above, and the images' include the smearing's entropy.", "steps": [{"minimum_eV": 0.0, "height_A": 3.3, "nearest_neighbours_A": {"Se": [2.54, 2.58, 2.58], "W": [3.29]}}, {"hop": "climbed", "top_eV": 0.72, "images_height_A": [3.3, 2.73, 2.36, 2.31, 2.19, 2.1], "images_eV": [0.0, 0.52, 0.72, 0.09, -0.83, -1.17], "images_cell_moment_muB": [4.0, 2.0, 2.0, 2.0, 0.0, 0.0]}, {"minimum_eV": -1.17, "height_A": 2.1, "nearest_neighbours_A": {"Se": [2.24, 2.6, 2.6], "W": [2.7, 2.7, 3.31]}}, {"hop": "climbed", "top_eV": 0.58, "images_height_A": [2.1, 1.98, 1.35, 1.11, 1.08, 1.06], "images_eV": [-1.17, -1.08, -0.38, 0.56, 0.58, 0.56], "images_cell_moment_muB": [0, 0, 0, 0, 0, 0]}, {"minimum_eV": 0.56, "height_A": 1.06, "nearest_neighbours_A": {"Se": [2.31, 2.45, 2.52, 2.59], "W": [2.46, 2.77, 3.09, 3.41]}}, {"hop": "climbed", "top_eV": 0.63, "images_height_A": [1.06, 0.9, 0.33, 0.0, -0.0], "images_eV": [0.56, 0.63, 0.1, -0.19, 0.09], "images_cell_moment_muB": [0.0, 0.0, 0.0, 0.0, 0.0], "its_dips_relaxed": [{"minimum_eV": -0.27, "height_A": -0.0, "nearest_neighbours_A": {"Se": [2.39, 2.39, 2.86, 2.86, 2.86, 2.86], "W": [2.4, 2.9, 2.9, 3.4, 3.4]}}]}, {"minimum_eV": 0.09, "height_A": -0.0, "nearest_neighbours_A": {"Se": [2.44, 2.44, 2.63, 2.63, 2.81, 2.81], "W": [2.5, 2.66, 2.69]}}, {"hop": "a copy of another by symmetry", "top_eV": 0.63, "images_height_A": [0.0, -0.0, -0.33, -0.9, -1.06], "images_eV": [0.09, -0.19, 0.1, 0.63, 0.56], "images_cell_moment_muB": [0.0, 0.0, 0.0, 0.0, 0.0], "its_dips_relaxed": [{"minimum_eV": -0.27, "height_A": 0.0, "nearest_neighbours_A": {"Se": [2.39, 2.39, 2.86, 2.86, 2.86, 2.86], "W": [2.4, 2.9, 2.9, 3.4, 3.4]}}]}, {"minimum_eV": 0.56, "height_A": -1.06, "nearest_neighbours_A": {"Se": [2.31, 2.45, 2.52, 2.59], "W": [2.46, 2.77, 3.09, 3.41]}}, {"hop": "a copy of another by symmetry", "top_eV": 0.58, "images_height_A": [-1.06, -1.08, -1.11, -1.35, -1.98, -2.1], "images_eV": [0.56, 0.58, 0.56, -0.38, -1.08, -1.17], "images_cell_moment_muB": [0, 0, 0, 0, 0, 0]}, {"minimum_eV": -1.17, "height_A": -2.1, "nearest_neighbours_A": {"Se": [2.24, 2.6, 2.6], "W": [2.7, 2.7, 3.31]}}, {"hop": "a copy of another by symmetry", "top_eV": 0.72, "images_height_A": [-2.1, -2.19, -2.31, -2.36, -2.73, -3.3], "images_eV": [-1.17, -0.83, 0.09, 0.72, 0.52, 0.0], "images_cell_moment_muB": [0.0, 0.0, 2.0, 2.0, 2.0, 4.0]}, {"minimum_eV": 0.0, "height_A": -3.3, "nearest_neighbours_A": {"Se": [2.54, 2.58, 2.58], "W": [3.29]}}], "higher_paths_tops_eV": [1.4]}, "structures": {"about": "Cartesian positions in Å, from r²SCAN+rVV10, of the guest and of 24 of the sheet's atoms about its way.", "cell": [[14.846, 8.572, 0.0], [-14.846, 8.572, 0.0], [0.0, 0.0, 17.0]], "empty": ["W 3.30 1.90 0.00", "Se -3.30 3.81 1.67", "Se -3.30 3.81 -1.67", "W 0.00 1.90 0.00", "Se 1.65 0.95 1.67", "Se 1.65 0.95 -1.67", "W -1.65 4.76 0.00", "Se 0.00 3.81 1.67", "Se 0.00 3.81 -1.67", "W 1.65 4.76 0.00", "Se 3.30 3.81 1.67", "Se 3.30 3.81 -1.67", "W 0.00 -3.81 0.00", "W -1.65 -0.95 0.00", "Se 0.00 -1.90 1.67", "Se 0.00 -1.90 -1.67", "W 1.65 -0.95 0.00", "Se 3.30 -1.90 1.67", "Se 3.30 -1.90 -1.67", "Se -3.30 -1.90 1.67", "Se -3.30 -1.90 -1.67", "W -3.30 1.90 0.00", "Se -1.65 0.95 1.67", "Se -1.65 0.95 -1.67"], "landing_from_above": ["Ti -0.05 1.88 3.36", "W 3.32 1.93 0.00", "Se -3.32 3.82 1.69", "Se -3.30 3.81 -1.66", "W -0.01 1.90 0.07", "Se 1.70 0.94 1.71", "Se 1.63 0.97 -1.62", "W -1.67 4.75 0.02", "Se 0.02 3.86 1.71", "Se 0.00 3.78 -1.62", "W 1.68 4.76 0.00", "Se 3.32 3.82 1.68", "Se 3.31 3.81 -1.68", "W 0.00 -3.81 0.00", "W -1.64 -0.97 0.01", "Se 0.00 -1.92 1.69", "Se 0.00 -1.90 -1.66", "W 1.63 -0.96 0.02", "Se 3.31 -1.92 1.67", "Se 3.28 -1.90 -1.66", "Se -3.31 -1.93 1.67", "Se -3.29 -1.90 -1.67", "W -3.31 1.92 0.01", "Se -1.75 0.90 1.74", "Se -1.64 0.96 -1.62"], "deepest_minimum": ["Ti -0.53 1.60 0.00", "W 3.71 1.61 0.00", "Se -3.34 3.77 1.67", "Se -3.34 3.77 -1.67", "W 1.55 2.80 0.00", "Se 1.70 0.88 1.64", "Se 1.70 0.88 -1.65", "W -1.75 4.78 0.00", "Se -0.04 3.89 1.64", "Se -0.04 3.89 -1.65", "W 1.59 5.26 0.00", "Se 3.27 3.79 1.64", "Se 3.27 3.79 -1.64", "W -0.04 -3.81 0.00", "W -1.75 -1.03 0.00", "Se -0.06 -1.93 1.67", "Se -0.06 -1.93 -1.67", "W 1.62 -1.04 0.00", "Se 3.31 -1.93 1.66", "Se 3.31 -1.93 -1.66", "Se -3.39 -1.97 1.67", "Se -3.39 -1.97 -1.68", "W -3.42 1.86 0.00", "Se -1.89 0.82 1.81", "Se -1.89 0.81 -1.81"], "top_of_the_path": ["Ti -0.48 1.63 2.48", "W 3.33 1.94 -0.07", "Se -3.28 3.84 1.75", "Se -3.28 3.72 -1.57", "W 0.12 1.97 -0.05", "Se 1.75 0.93 1.65", "Se 1.69 0.91 -1.71", "W -1.66 4.79 0.02", "Se 0.04 3.91 1.65", "Se -0.02 3.86 -1.71", "W 1.69 4.78 -0.07", "Se 3.33 3.83 1.61", "Se 3.32 3.82 -1.75", "W 0.00 -3.80 0.03", "W -1.65 -0.90 0.19", "Se 0.04 -1.90 1.75", "Se -0.07 -1.85 -1.57", "W 1.67 -0.97 0.02", "Se 3.34 -1.92 1.66", "Se 3.29 -1.91 -1.68", "Se -3.36 -2.03 1.69", "Se -3.24 -1.86 -1.57", "W -3.26 1.88 0.19", "Se -2.43 0.50 2.73", "Se -1.63 0.96 -1.50"]}, "run_times": ["relaxation with r²SCAN+rVV10 in our DFT code (3 atoms): 8 s on 8 vCPUs (AMD EPYC).", "starting structures, relaxed by the learned potential PET-MAD-S 1.6 (81 atoms): 38 s on 4 vCPUs (AMD EPYC).", "r²SCAN+rVV10 relaxations in our DFT code, with searches for lower electronic states, 13 runs (81 to 82 atoms): 138 to 1,718 s each on 16 vCPUs (AMD EPYC, Intel Xeon).", "a search for resting places and paths, by the learned potential PET-MAD-S 1.6 (82 atoms): 1,283 s on 8 vCPUs (AMD EPYC).", "r²SCAN+rVV10 climbing elastic band in our DFT code, with a search for lower electronic states at its top, 7 runs (82 atoms): 996 to 4,577 s each on 16 vCPUs (AMD EPYC).", "single points in our DFT code, with searches for lower electronic states, by r²SCAN+rVV10, rev-vdW-DF2, RPBE, 6 runs (1 to 82 atoms): 459 to 1,664 s each on 16 vCPUs (AMD EPYC).", "HSE06+rVV10 single point in our DFT code, started from r²SCAN+rVV10's, with searches for lower electronic states, 3 runs (82 atoms): 38 to 93 s each on one H200.", "single points in our DFT code, with searches for lower electronic states, by r²SCAN+rVV10 (81 atoms): 252 s on 16 vCPUs (AMD EPYC).", "HSE06+rVV10 single point in our DFT code, started from r²SCAN+rVV10's, with searches for lower electronic states, 2 runs (1 to 81 atoms): 15 to 42 s each on one H100.", "r²SCAN+rVV10 single points of the free atom in our DFT code, from 2 starts of its spin, with searches for lower electronic states (1 atoms): 104 s on 8 vCPUs (AMD EPYC).", "rev-vdW-DF2 single points of the free atom in our DFT code, from 2 starts of its spin, with searches for lower electronic states (1 atoms): 72 s on 8 vCPUs (AMD EPYC).", "RPBE single points of the free atom in our DFT code, from 2 starts of its spin, with searches for lower electronic states (1 atoms): 42 s on 8 vCPUs (AMD EPYC).", "HSE06+rVV10 single points of the free atom in our DFT code, from 2 starts of its spin, with searches for lower electronic states (1 atoms): 213 s on 8 vCPUs (AMD EPYC).", "r²SCAN+rVV10 relaxation of the solid metal in our DFT code (2 atoms): 10 s on 8 vCPUs (AMD EPYC)."]}